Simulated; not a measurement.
{"formula": "NiSO4·H2O", "space_group": "C2/c", "property": "Raman spectrum", "method": {"name": "harmonic modes at Γ, from force constants by displacements in r²SCAN+U, and Raman tensors by perturbation theory in PBEsol, with Placzek's formula for a powder's areas at 532 nm and 300 K, off resonance", "program": "The DFT code, with our own scripts for the modes, their symmetries and their areas", "known_error": "In our tests on 11 magnets with a gap, ten of them with a U, half of 62 measured Raman lines were met within 1.2%, and nine in ten within 3.8%."}, "notes": ["Strongest means of largest area. Widths aren't calculated, and a narrow line may stand taller.", "At third order the DFT code takes a magnet only in a GGA without a U, whose gap is usually far too narrow, and the response may then be several times too large. So the lines' areas, the permittivity and any longitudinal frequency are unsettled, and nothing that rests on them counts as a value.", "Only a few kinds of bond are examined in naming a mode's motion, so it may also stretch others.", "Scattering by magnons is left out.", "The remaining notes are on the crystal's structure and ground state.", "In our tests on oxides of divalent Mn or Ni, the gap in r²SCAN with a U was mostly too narrow, by up to 1.8 eV.", "r²SCAN+U can choose the wrong magnetic order, or give one to a crystal that really has none."], "caution": "Some of these results are doubtful; see the notes after them.", "structure": {"cell": {"a": 6.762, "b": 7.693, "c": 7.409, "beta": 116.82}, "sites": [["Ni", "4c", 0.25, 0.25, 0], ["H", "8f", 0.0871, 0.0454, 0.7038], ["S", "4e", 0, 0.4107, 0.25], ["O", "4e", 0, 0.8793, 0.25], ["O", "8f", 0.0162, 0.302, 0.0943], ["O", "8f", 0.2009, 0.4767, 0.8425]], "relaxed_in": "r²SCAN+U (U = 2.4 eV on Ni)", "starting_structure": "a measured one from the Crystallography Open Database"}, "values": {"lines_allowed_by_symmetry": 24, "strongest_line_cm-1": null, "strongest_line_percent_of_area": null, "strongest_line_efficiency_1e-9_per_cm_per_sr": null, "total_efficiency_1e-9_per_cm_per_sr": null, "lines": [{"frequency_cm-1": 64, "symmetry": "Bg", "area_percent_of_strongest": null, "kinetic_energy_and_motion": "O 90%; turns SO₄ groups"}, {"frequency_cm-1": 130, "symmetry": "Bg", "area_percent_of_strongest": null, "kinetic_energy_and_motion": "O 79%, S 20%; shifts SO₄ groups"}, {"frequency_cm-1": 145, "symmetry": "Ag", "area_percent_of_strongest": null, "kinetic_energy_and_motion": "O 77%, S 23%; shifts SO₄ groups"}, {"frequency_cm-1": 207, "symmetry": "Bg", "area_percent_of_strongest": null, "kinetic_energy_and_motion": "O 70%, S 22%; shifts SO₄ groups"}, {"frequency_cm-1": 250, "symmetry": "Bg", "area_percent_of_strongest": null, "kinetic_energy_and_motion": "O 96%; turns SO₄ groups"}, {"frequency_cm-1": 253, "symmetry": "Ag", "area_percent_of_strongest": null, "kinetic_energy_and_motion": "O 92%; turns SO₄ groups"}, {"frequency_cm-1": 274, "symmetry": "Bg", "area_percent_of_strongest": null, "kinetic_energy_and_motion": "O 76%, H 16%; shifts H₂O groups"}, {"frequency_cm-1": 299, "symmetry": "Ag", "area_percent_of_strongest": null, "kinetic_energy_and_motion": "O 89%; shifts H₂O groups"}, {"frequency_cm-1": 369, "symmetry": "Bg", "area_percent_of_strongest": null, "kinetic_energy_and_motion": "O 89%; shifts H₂O groups"}, {"frequency_cm-1": 411, "symmetry": "Ag", "area_percent_of_strongest": null, "kinetic_energy_and_motion": "O 99%; bends SO₄ groups"}, {"frequency_cm-1": 520, "symmetry": "Ag", "area_percent_of_strongest": null, "kinetic_energy_and_motion": "O 97%; bends SO₄ groups"}, {"frequency_cm-1": 603, "symmetry": "Bg", "area_percent_of_strongest": null, "kinetic_energy_and_motion": "O 52%, H 32%, S 16%; bends SO₄ groups"}, {"frequency_cm-1": 611, "symmetry": "Bg", "area_percent_of_strongest": null, "kinetic_energy_and_motion": "O 76%, S 23%; bends SO₄ groups"}, {"frequency_cm-1": 619, "symmetry": "Ag", "area_percent_of_strongest": null, "kinetic_energy_and_motion": "O 79%, S 21%; bends SO₄ groups"}, {"frequency_cm-1": 711, "symmetry": "Bg", "area_percent_of_strongest": null, "kinetic_energy_and_motion": "H 51%, O 43%; turns H₂O groups"}, {"frequency_cm-1": 997, "symmetry": "Bg", "area_percent_of_strongest": null, "kinetic_energy_and_motion": "H 88%; turns H₂O groups"}, {"frequency_cm-1": 998, "symmetry": "Ag", "area_percent_of_strongest": null, "kinetic_energy_and_motion": "O 80%, H 16%; stretches S–O symmetrically"}, {"frequency_cm-1": 1020, "symmetry": "Ag", "area_percent_of_strongest": null, "kinetic_energy_and_motion": "H 82%, O 15%; turns H₂O groups"}, {"frequency_cm-1": 1067, "symmetry": "Bg", "area_percent_of_strongest": null, "kinetic_energy_and_motion": "O 55%, S 44%; stretches S–O antisymmetrically"}, {"frequency_cm-1": 1093, "symmetry": "Ag", "area_percent_of_strongest": null, "kinetic_energy_and_motion": "O 62%, S 37%; stretches S–O antisymmetrically"}, {"frequency_cm-1": 1201, "symmetry": "Bg", "area_percent_of_strongest": null, "kinetic_energy_and_motion": "O 54%, S 43%; stretches S–O antisymmetrically"}, {"frequency_cm-1": 1575, "symmetry": "Ag", "area_percent_of_strongest": null, "kinetic_energy_and_motion": "H 94%; bends H₂O groups"}, {"frequency_cm-1": 3242, "symmetry": "Bg", "area_percent_of_strongest": null, "kinetic_energy_and_motion": "H 92%; stretches O–H antisymmetrically"}, {"frequency_cm-1": 3244, "symmetry": "Ag", "area_percent_of_strongest": null, "kinetic_energy_and_motion": "H 96%; stretches O–H symmetrically"}], "optical_modes_by_where_symmetry_allows_them": {"Raman": "11Ag + 13Bg", "infrared": "13Au + 14Bu"}, "mean_electronic_permittivity_in_PBEsol": null}, "ground_state": {"method": "r²SCAN+U", "program": "dft", "energy_above_hull_meV_per_atom": 0, "magnetic_order": "antiferromagnetic"}, "notes_on_the_results": {"notes": ["By the unsettled areas, the line of largest area, at 1201 cm⁻¹ and of symmetry Bg, has an efficiency of 147 × 10⁻⁹ per cm and steradian, and 18% of the area of all the lines. Together, they have 824 × 10⁻⁹ per cm and steradian.", "The line at 1093 cm⁻¹ is 89% as strong as the strongest, so a small error could make them change places.", "In the vibration at 1201 cm⁻¹, with the largest move of an atom taken as 0.1 Å, the first-order changes of length include −0.17 to +0.17 Å for S–O (1.47 to 1.49 Å long, and changing most at 1.47) and −0.08 to +0.08 Å for Ni–O (2.04 to 2.11 Å long, and changing most at 2.04).", "For the three strongest lines by the unsettled areas, the sites with at least 15% of the kinetic energy are: O2 (50%) and S (43%) in the Bg line at 1201 cm⁻¹; O2 (55%) and S (37%) in the Ag line at 1093 cm⁻¹; O3 (56%), O2 (24%) and H (16%) in the Ag line at 998 cm⁻¹. An element's sites are numbered in the structure's order.", "With a least direct gap of only 1.51 eV in PBEsol, the Raman strengths are rough, and in our test a gap of 1.2 eV gave ZnO the wrong strongest line. They grow fast as a gap narrows, so any error in the gap shows in them, and a laser of 2.33 eV that is near the real gap, or above it, gives other strengths, by resonance.", "A separate calculation of its harmonic spectrum, by frozen waves, found no imaginary mode at its own wavevectors."]}, "run_times": {"this_property": ["r²SCAN+U finite-difference Γ-point phonons with their ground state (36 atoms, 36 k-points, spin-polarised): 7.5 min on 16 vCPUs (AMD EPYC).", "PBEsol single point (36 atoms, 36 k-points, spin-polarised): 9 s on 16 vCPUs (Intel Xeon).", "PBEsol DFPT Raman tensors and χ⁽²⁾ with their ground state (36 atoms, 36 k-points, 4×4×4 k-mesh for the field's response in a reduced basis, spin-polarised): 26 min on 16 vCPUs (Intel Xeon).", "PBEsol single point (36 atoms, 120 k-points, spin-polarised): 24 s on 16 vCPUs (Intel Xeon).", "PBEsol single point with band energies, 2 runs (36 atoms, 120 k-points, spin-polarised): 31 s (bands at 60 k-points) and 48 s (bands at 75 k-points) on 16 vCPUs (Intel Xeon).", "Together these used 9.5 vCPU-hours."]}}